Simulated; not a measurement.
{"formula": "TiNb3O6", "space_group": "R-3", "property": "core-level shift in X-ray photoemission", "of": {"line": "Ti 2p", "reference": "titanium, in space group 194"}, "method": {"name": "r²SCAN without a U or spin–orbit coupling, with a core electron taken out of one atom in a supercell of 80 atoms, and the valence electrons relaxed (ΔSCF). Our own script subtracts the reference crystal's result", "program": "VASP 6.6.1, with our DFT code and pydefect 0.10.1 for a charged supercell's images", "known_error": "In our tests on 16 lines of oxides with a gap, 11 shifts were 0.4 to 1.5 eV above the measured ones, by 1.1 on average, and the others, which were Ti's and those of the narrow-gap Bi₂O₂Se, were up to 0.8 below them."}, "notes": ["The hole leaves the supercell charged. The screening part includes a correction of +0.22 eV for its periodic images, with the electrons' permittivity of 8.6 to 9.7 that our DFT code gives in r²SCAN.", "Counted from the valence band's top, as the known error's measurements of such crystals are too, a shift tells as much of that top as of the atom's charge. Counted from the Fermi level, as most spectra are, the line would lie higher by up to that top's real distance from the conduction band. The top is r²SCAN's, whose error differs between kinds of state, so a small shift between two crystals with unlike tops may be the functional's.", "A positive shift is a higher binding energy than the reference's. The initial-state part is from the level's depth in the ground state, and the screening part is positive where the hole is screened less well than in the reference. Satellites, vibrations and surfaces are left out.", "The level's depth is from the crystal's own cell, and the screening part from two runs of the supercell with the same settings, with the hole and without. There the hole's atom is a species of its own, and the others may have softer PAW files.", "The reference was calculated at its measured structure.", "The remaining notes are on the crystal's structure and ground state.", "In our tests on oxides, the gap in r²SCAN with a U missed measured ones by 0.5 eV on average, and was about as often too wide as too narrow."], "values": {"binding_energy_from_the_valence_band_top_eV": 456.5, "binding_energy_shift_eV": 2.7, "initial_state_part_eV": 2.14, "screening_part_eV": 0.56, "counted_from": "the valence band's top", "reference_counted_from": "the Fermi level"}, "structure": {"cell": {"a": 7.934, "c": 14.419}, "sites": [["Ti", "6c", 0, 0, 0.2265], ["Nb", "18f", 0.0213, 0.2168, 0.4223], ["O", "18f", 0.027, 0.2062, 0.6733], ["O", "18f", 0.0771, 0.2376, 0.1665]], "relaxed_in": "r²SCAN+U (U = 1.4 eV on Ti)", "starting_structure": "a calculated one from the Materials Project"}, "ground_state": {"method": "r²SCAN+U", "program": "our DFT code", "energy_above_hull_meV_per_atom": 0, "magnetic_order": "none"}, "run_times": {"this_property": ["Our DFT code, r²SCAN DFPT permittivity and Born charges with their ground state (20 atoms, 162 k-points, 162-point k-mesh for the density and further k-points of its own for the field's response): 22 s on 16 vCPUs (AMD EPYC).", "pydefect, image-charge correction: 2 s on 4 vCPUs (AMD EPYC).", "Its runs, timed or not, include those on its reference."]}}